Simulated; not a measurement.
{"formula": "MgMo3S4", "space_group": "P-1", "property": "band gap", "method": {"name": "HSE06, without phonons or spin–orbit coupling, but for the values that name the coupling", "program": "dft", "known_error": "In our tests on 150 semiconductors to which it gave 1 to 4 eV, HSE06 missed the measured gap by 0.3 eV on average, and was up to about 1 eV too narrow in ionic ones."}, "notes": ["HSE06's band edges were sought on its k-mesh, at points where the ground state's bands lie at or near their edges, and where its own levels pointed to a narrower gap. So a place that symmetry doesn't fix is usually taken from those bands, and is only rough.", "Coordinates of k are in the reciprocal axes of the conventional cell."], "caution": "The crystal's structure or ground state is in some doubt; see the notes after the results.", "structure": {"cell": {"a": 6.691, "b": 6.627, "c": 6.571, "alpha": 98.09, "beta": 90.94, "gamma": 100.07}, "sites": [["Mg", "2i", 0.1026, 0.291, -0.0169], ["Mo", "2i", 0.2359, 0.0313, 0.4164], ["Mo", "2i", 0.3962, 0.7282, 0.5411], ["Mo", "2i", 0.4562, 0.0957, 0.7694], ["S", "2i", 0.1128, 0.8767, 0.7312], ["S", "2i", 0.2101, 0.673, 0.2027], ["S", "2i", 0.2894, 0.3616, 0.636], ["S", "2i", 0.402, 0.2061, 0.1441]], "relaxed_in": "r²SCAN", "starting_structure": "a calculated one from the Materials Project"}, "values": {"band_gap_eV": 1.89, "gap_type": "indirect", "valence_top_at": "near k = (0.17, 0.1, 0.27)", "conduction_bottom_at": "near k = (0.53, −0.23, 0.15)", "least_direct_gap_eV": 2.01, "least_direct_gap_at": "near k = (0.43, 0.2, −0.12)", "band_gap_with_spin_orbit_eV": 1.89}, "ground_state": {"method": "r²SCAN", "program": "dft", "energy_above_hull_meV_per_atom": 0, "band_gap_eV": 1.34, "magnetic_order": "none"}, "notes_on_the_results": {"notes": ["Spin–orbit coupling doesn't change the gap in r²SCAN on this structure, and so is taken not to change HSE06's.", "The remaining notes are on the crystal's structure and ground state.", "The crystal's relaxation moved far from the starting structure."]}, "run_times": {"this_property": ["HSE06 single point with band energies (16 atoms, 60 k-points, bands at 15 k-points): 66 s on 16 vCPUs (AMD EPYC).", "r²SCAN+SOC single point with band energies (16 atoms, 36 k-points, with a search for the band edges over many further k-points): 19 s on 16 vCPUs (AMD EPYC).", "Together these used 23 vCPU-minutes.", "Of these, the runs added for a study of the band edges with spin–orbit coupling (methods run: r²SCAN+SOC) used 5.1 vCPU-minutes.", "A calculation may also rest on runs that weren't added for it."]}}